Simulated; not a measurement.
{"formula": "Cs2SnH4F10", "space_group": "P2_1/c", "property": "electric field gradients and quadrupole couplings", "method": {"name": "r²SCAN", "program": "dft", "known_error": "In our tests on 74 crystals, 83 quadrupole couplings of various elements lay typically 10% from the measured ones, and within 25% four times in five, though small ones can be far off."}, "notes": ["The gradients are for atoms at rest. Vzz is the tensor's principal value of largest size. A coupling is the size of eQVzz/h, for the isotope's tabulated quadrupole moment Q (Stone, IAEA, INDC(NDS)-0833, 2021). A site's number counts its element's sites in the structure's order.", "Spin–orbit coupling is left out, which can move the gradients at and beside Sn. In our tests it moved some heavy elements' by next to nothing, and Bi's in Bi₂Se₃ by over half.", "Our tests had no ²H.", "The remaining notes are on the crystal's structure and ground state.", "The gap of a halide in r²SCAN is typically 25 to 35% too narrow, by our tests."], "structure": {"cell": {"a": 7.819, "b": 7.049, "c": 10.466, "beta": 115.56}, "sites": [["Cs", "4e", 0.3712, 0.2161, 0.8344], ["Sn", "2a", 0, 0, 0], ["H", "4e", 0.1809, 0.5898, 1.0014], ["H", "4e", 0.2209, 0.7032, 0.7761], ["F", "4e", 0.0224, 0.7333, 0.9489], ["F", "4e", 0.0488, 0.5807, 0.6949], ["F", "4e", 0.2728, 0.0345, 0.065], ["F", "4e", 0.2872, 0.5047, 0.0356], ["F", "4e", 0.3369, 0.7266, 0.3219]], "relaxed_in": "r²SCAN", "starting_structure": "a guess, made by putting other elements into another crystal's structure, and relaxing or resizing it with learned potentials"}, "values": {"sites": {"Cs": {"Vzz_1e21_V_per_m2": 2.26, "asymmetry": 0.57, "Vzz_axis": "at 19° to its shortest bond (to F)", "isotope": "133Cs", "quadrupole_coupling_size_MHz": 0.188, "highest_NQR_line_MHz": 0.039}, "Sn": {"Vzz_1e21_V_per_m2": -5.12, "asymmetry": 0.21}, "H1": {"Vzz_1e21_V_per_m2": 3.17, "asymmetry": 0.01, "isotope": "2H", "quadrupole_coupling_size_MHz": 0.219, "highest_NQR_line_MHz": 0.165}, "H2": {"Vzz_1e21_V_per_m2": 3.16, "asymmetry": 0.01, "isotope": "2H", "quadrupole_coupling_size_MHz": 0.219, "highest_NQR_line_MHz": 0.164}, "F1": {"Vzz_1e21_V_per_m2": 11.7, "asymmetry": 0.27}, "F2": {"Vzz_1e21_V_per_m2": 10.1, "asymmetry": 0.35}, "F3": {"Vzz_1e21_V_per_m2": 11.6, "asymmetry": 0.05}, "F4": {"Vzz_1e21_V_per_m2": 20.5, "asymmetry": 0.04}, "F5": {"Vzz_1e21_V_per_m2": 20.5, "asymmetry": 0.01}}}, "ground_state": {"method": "r²SCAN", "program": "dft", "energy_above_hull_meV_per_atom": 0, "magnetic_order": "none"}, "run_times": {"this_property": ["r²SCAN single point with electric field gradients (34 atoms, 72 k-points): 12 s on 16 vCPUs (Intel Xeon)."]}}